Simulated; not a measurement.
{"formula": "CaAg2TeS4", "space_group": "Imma", "property": "band gap", "method": {"name": "HSE06, without phonons or spin–orbit coupling, but for the values that name the coupling", "program": "dft", "known_error": "In our tests on 80 compounds of Cu or Ag, HSE06 missed the measured gap by 0.35 eV on average, and was usually too narrow."}, "notes": ["HSE06's band edges were sought on its k-mesh, at points where the ground state's bands lie at or near their edges, and where its own levels pointed to a narrower gap. So a place that symmetry doesn't fix is usually taken from those bands, and is only rough.", "The change that spin–orbit coupling makes to the gap is from HSE06 made self-consistent with it.", "Coordinates of k are in the reciprocal axes of the conventional cell.", "The remaining notes are on the crystal's structure and ground state.", "r²SCAN puts Cu's and Ag's filled d levels too high, so such a compound's gap is typically 0.6 to 1.1 eV too narrow, and can close."], "values": {"band_gap_eV": 0.29, "gap_type": "indirect", "valence_top_at": "near k = (0.39, 0.51, 0)", "conduction_bottom_at": "zone-boundary point k = (0, 0.5, 0.5)", "least_direct_gap_eV": 0.46, "least_direct_gap_at": "near k = (0.45, 0, 0.43)", "band_gap_with_spin_orbit_eV": 0.26, "least_direct_gap_with_spin_orbit_eV": 0.48}, "structure": {"cell": {"a": 7.668, "b": 7.833, "c": 11.35}, "sites": [["Ag", "4a", 0, 0, 0], ["Ag", "4c", 0.25, 0.25, 0.25], ["Ca", "4b", 0, 0, 0.5], ["Te", "4d", 0.25, 0.25, 0.75], ["S", "8h", 0, 0.0014, 0.2516], ["S", "8i", 0.2432, 0.25, 0.9843]], "relaxed_in": "r²SCAN", "starting_structure": "a calculated one from the Alexandria database"}, "ground_state": {"method": "r²SCAN", "program": "dft", "energy_above_hull_meV_per_atom": 103, "band_gap_eV": 0.0, "band_gap_with_spin_orbit_eV": 0.0, "magnetic_order": "none"}, "run_times": {"this_property": ["HSE06 single point with band energies, 9 runs (16 atoms): from 19 s (16 k-points, bands at 5 k-points) to 42 s (48 k-points, bands at 6 k-points) on 16 vCPUs (AMD EPYC), summing to 4.6 min.", "HSE06 single point, 3 runs (16 atoms): from 15 s (16 k-points) to 19 s (3×3×3 k-mesh) on 16 vCPUs (AMD EPYC), summing to 53 s.", "HSE06+SOC single point with band energies, 2 runs (16 atoms, 3×3×3 k-mesh): 1.8 min (bands at 5 k-points) and 1.9 min (bands at 3 k-points) on 32 vCPUs (AMD EPYC).", "Together these used 3.5 vCPU-hours."]}}